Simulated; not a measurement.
{"formula": "In8Ga3Sn4", "space_group": "P-4m2", "property": "electric field gradients and quadrupole couplings", "method": {"name": "r²SCAN", "program": "dft", "known_error": "In our tests on 74 crystals, 83 quadrupole couplings of various elements lay typically 10% from the measured ones, and within 25% four times in five, though small ones can be far off."}, "notes": ["The gradients are for atoms at rest. Vzz is the tensor's principal value of largest size. A coupling is the size of eQVzz/h, for the isotope's tabulated quadrupole moment Q (Stone, IAEA, INDC(NDS)-0833, 2021). A site's number counts its element's sites in the structure's order.", "Spin–orbit coupling is left out, which can move the gradients at and beside In and Sn. In our tests it moved some heavy elements' by next to nothing, and Bi's in Bi₂Se₃ by over half.", "The remaining notes are on the crystal's structure and ground state.", "r²SCAN puts grey tin, the reference for Sn, about 0.1 eV per atom too far below white tin, the metal (against the real difference in Mehl et al., arXiv:2010.07168). So a metal's formation energy can be about 0.1 eV too high for each Sn atom, as our fit to measured intermetallics also finds, with a wide scatter. That changes its energy above the hull only where elemental Sn is a competing phase."], "caution": "Some of these results are doubtful; see the notes after them.", "values": {"sites": {"In1": {"Vzz_1e21_V_per_m2": -1.51, "asymmetry": 0.57, "isotope": "115In", "quadrupole_coupling_size_MHz": 28.1, "highest_NQR_line_MHz": 4.56}, "In2": {"Vzz_1e21_V_per_m2": -1.03, "asymmetry": 0.19, "isotope": "115In", "quadrupole_coupling_size_MHz": 19.2, "highest_NQR_line_MHz": 3.19}, "In3": {"Vzz_1e21_V_per_m2": -1.18, "asymmetry": 0.64, "isotope": "115In", "quadrupole_coupling_size_MHz": 22.0, "highest_NQR_line_MHz": 3.54}, "In4": {"Vzz_1e21_V_per_m2": -2.81, "asymmetry": 0.08, "isotope": "115In", "quadrupole_coupling_size_MHz": 52.5, "highest_NQR_line_MHz": 8.74}, "Ga1": {"Vzz_1e21_V_per_m2": -1.43, "asymmetry": 0.0, "Vzz_axis": "along c", "isotope": "69Ga", "quadrupole_coupling_size_MHz": 5.91, "highest_NQR_line_MHz": 2.95}, "Ga2": {"Vzz_1e21_V_per_m2": -1.69, "asymmetry": 0.0, "Vzz_axis": "along c", "isotope": "69Ga", "quadrupole_coupling_size_MHz": 7.0, "highest_NQR_line_MHz": 3.5}, "Ga3": {"Vzz_1e21_V_per_m2": 0.18, "asymmetry": 0.0, "Vzz_axis": "along c", "isotope": "69Ga", "quadrupole_coupling_size_MHz": 0.737, "highest_NQR_line_MHz": 0.368}, "Sn1": {"Vzz_1e21_V_per_m2": null}, "Sn2": {"Vzz_1e21_V_per_m2": 0.82, "asymmetry": 0.08}}}, "structure": {"cell": {"a": 4.675, "c": 17.518}, "sites": [["In", "2e", 0, 0, 0.2639], ["In", "2f", 0.5, 0.5, 0.2514], ["In", "2g", 0, 0.5, 0.121], ["In", "2g", 0, 0.5, 0.6034], ["Ga", "1a", 0, 0, 0], ["Ga", "1b", 0.5, 0.5, 0], ["Ga", "1c", 0.5, 0.5, 0.5], ["Sn", "2g", 0, 0.5, 0.3965], ["Sn", "2g", 0, 0.5, 0.893]], "relaxed_in": "r²SCAN", "starting_structure": "a calculated one from the Alexandria database"}, "ground_state": {"method": "r²SCAN", "program": "dft", "energy_above_hull_meV_per_atom": 98, "magnetic_order": "none"}, "notes_on_the_results": {"notes": ["In 10²¹ V/m², Vzz comes out as −0.7 (asymmetry 0.68) at Sn1. That isn't given as a value, since it changes much with the k-points.", "At Ga1, a coarser mesh of k-points changes the gradient by 11%.", "At Ga2, a coarser mesh of k-points changes the gradient by 21%.", "At Ga3, a coarser mesh of k-points changes the gradient by 12%.", "By Löwdin's projections, Ga1's p orbital along the axis of Vzz holds 0.63 electrons, and the two across it 0.59 each on average; Ga2's p orbital along the axis of Vzz holds 0.62 electrons, and the two across it 0.58 each on average; Ga3's p orbital along the axis of Vzz holds 0.68 electrons, and the two across it 0.70 each on average. These counts move charge from anions to cations, so they compare only between sites with like neighbours, and to about 0.03 electron. In our tests an imbalance of under 0.2 electron followed the gradient poorly.", "At In1, In2, In3, In4 and Sn2, a coarser mesh of k-points may change the gradient by up to a quarter, or by 0.04 × 10²¹ V/m² where it is small.", "The remaining notes are on the crystal's structure and ground state.", "Started from a learned potential's guess instead, DFT relaxes the crystal into another form, with space group P-4m2 and 25.88 Å³ per atom, which is 4 meV per atom lower."]}, "run_times": {"this_property": ["r²SCAN single point with electric field gradients (15 atoms, 484 k-points): 26 s on 16 vCPUs (AMD EPYC).", "r²SCAN single point with electric field gradients (15 atoms, 256 k-points): 61 s on 4 vCPUs (AMD EPYC).", "r²SCAN single point (15 atoms, 256 k-points): 1.7 min on 4 vCPUs (AMD EPYC).", "Together these used 18 vCPU-minutes."]}}